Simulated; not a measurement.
{"formula": "Hf2TcIr", "space_group": "Fm-3m", "property": "optical response and colour of a metal", "method": {"name": "r²SCAN", "program": "dft", "known_error": "In our tests on 21 metals, its reflectance near 633 nm missed the measured one by 4 percentage points in the median, but by 19 to 28 in copper, TiN and AuAl₂, and in an earlier test by 38 in VN."}, "notes": ["The spectrum is that of independent particles, without local fields or spin–orbit coupling. The free electrons' damping isn't calculated, but taken as 0.1 eV. The transitions between bands are smeared by 0.1 eV, and their lifetimes, which would smooth peaks and dips, are left out.", "A reflectance is a flat surface's at normal incidence, and the colour is that of its mirror reflection in daylight. They and ε are means over polarisations. The film is free-standing and has that mean ε, and the sunlight is AM1.5G. The sphere is far smaller than the wavelength, and a value for a range is a mean over photon energy. The dip is the lowest clear local minimum from 390 to 750 nm, and its place is only rough.", "The lowest plasmon is taken as the first energy at which ε₁ rises through zero with an ε₂ under 2, or under 5 if that zero is sharp. The strongest peak of energy loss can lie far higher. Over 8 eV ε₁ often grazes zero, so the plasmon can be many eV wide, and another zero could have counted. Its energy hasn't been tested against measurement."], "values": {"unscreened_plasma_energy_of_free_electrons_eV": 3.49, "lowest_plasmon_eV": 14.4, "interband_onset_eV": null, "reflectance_percent": {"450 nm": 48, "550 nm": 54, "633 nm": 54, "650 nm": 53}, "permittivity_at_633_nm": {"ε1": 16, "ε2": 27}, "dip_in_reflectance": {"wavelength_nm": 430, "reflectance_percent": 48}, "interband_ε2": {"0.5 eV": 32, "0.75 eV": 23, "1 eV": 20, "1.25 eV": 20, "1.5 eV": 20, "2 eV": 27, "3 eV": 19, "5 eV": 11}, "colour_CIELAB": {"L*": 78, "a*": -1, "b*": 5, "C*": 5}, "sunlight_absorbed_by_an_opaque_piece_percent": 48, "daylight_through_a_10_nm_film_percent": 17, "absorption_of_a_small_sphere_in_water_um2_per_um3": {"400 to 700 nm": 9.3, "700 to 1350 nm": 3.9}, "mean_interband_ε2_from_800_to_2500_nm": 22}, "structure": {"cell": {"a": 6.498}, "sites": [["Hf", "8c", 0.25, 0.25, 0.25], ["Tc", "4a", 0, 0, 0], ["Ir", "4b", 0.5, 0.5, 0.5]], "relaxed_in": "r²SCAN", "starting_structure": "a calculated one from the Materials Project"}, "ground_state": {"method": "r²SCAN", "program": "dft", "energy_above_hull_meV_per_atom": 0, "magnetic_order": "none"}, "notes_on_the_results": {"notes": ["The mean ε₁ first rises through zero at 0.73 eV, but with an ε₂ of 27 that is too damped to count as a plasmon. The lowest zero that is sharp, or has little loss, is the plasmon at 14.40 eV.", "Up to 8 eV, the mean ε₂ of the transitions between bands has local peaks of 28 at 2.1 eV and 13 at 6.5 eV. It is already over 1 at 0.3 eV, the lowest energy that is looked at, so no onset is given. A clear window, in which it stays under 1 just above the plasmon, is looked for only where the plasmon lies under 5 eV.", "The absorption of a small sphere of it in water has no strong, clear peak between 0.5 and 5 eV, but rises to 48 μm² per μm³ by 5 eV. The sphere's plasmon needs ε₁ near −3.5 and a small ε₂."]}, "run_times": {"this_property": ["r²SCAN single point with independent-particle optics (4 atoms, 1,024 k-points, 84 bands, k·p interpolation between the k-points): 32 s on 4 vCPUs (Intel Xeon)."]}}